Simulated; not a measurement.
{"formula": "Ti3Ta2C4", "space_group": "C2/m", "property": "shifts of the vibrations at Γ with pressure", "method": {"name": "harmonic modes at Γ, from force constants by perturbation theory in r²SCAN, in cells with 2% less and more volume, with the shape and atoms relaxed", "program": "The DFT code, with our own scripts for the modes and their slopes", "known_error": "In our only test on a metal, Sb, the slope was nearly twice the measured one, while in 14 insulators without moments, half of 62 measured slopes, all under 10 cm⁻¹ per GPa, were met within 0.4."}, "notes": ["A Grüneisen parameter is −d ln ν/d ln V, and a slope is that times the frequency over the bulk modulus, both at zero pressure and 0 K.", "In our tests, two codes' Grüneisen parameters differed by up to 0.15 for lines above 170 cm⁻¹, and mostly by up to 0.4 for those from 90 to 150, and none under 90 was compared. For a line near 90 cm⁻¹ that pressure softens fast, they were −5.9 and −4.4.", "In our tests on 20 non-magnetic metals in r²SCAN, 1.5 times the k-points along each axis changed the highest line's Grüneisen parameter by 3% or less in 18, and by 10 and 14% in the other two.", "The cell's angles change too, so the axes' changes needn't add up to the volume's.", "The k-points can move a metal's low modes far: in our tests a denser mesh raised one by half in one metal, and made a large imaginary one real in another.", "The values leave out spin–orbit coupling."], "caution": "Some of these results are doubtful; see the notes after them.", "values": {"highest_mode_slope_cm-1_per_GPa": 3.0, "highest_mode_gruneisen_parameter": 0.97, "least_gruneisen_parameter_of_modes_from_50_cm-1": 0.3, "modes": [{"frequency_cm-1": 133, "symmetry": "Ag", "allowed_in": "Raman", "gruneisen_parameter": 1.1, "slope_cm-1_per_GPa": 0.6, "kinetic_energy_and_motion": "Ta 91%"}, {"frequency_cm-1": 146, "symmetry": "Bg", "allowed_in": "Raman", "gruneisen_parameter": 0.3, "slope_cm-1_per_GPa": 0.2, "kinetic_energy_and_motion": "Ta 97%"}, {"frequency_cm-1": 185, "symmetry": "Ag", "allowed_in": "Raman", "gruneisen_parameter": 0.98, "slope_cm-1_per_GPa": 0.8, "kinetic_energy_and_motion": "Ta 97%"}, {"frequency_cm-1": 190, "symmetry": "Au", "allowed_in": "infrared", "gruneisen_parameter": 1.49, "slope_cm-1_per_GPa": 1.2, "kinetic_energy_and_motion": "Ti 61%, Ta 31%"}, {"frequency_cm-1": 200, "symmetry": "Bu", "allowed_in": "infrared", "gruneisen_parameter": 1.45, "slope_cm-1_per_GPa": 1.2, "kinetic_energy_and_motion": "Ti 64%, Ta 30%"}, {"frequency_cm-1": 246, "symmetry": "Bu", "allowed_in": "infrared", "gruneisen_parameter": 1.59, "slope_cm-1_per_GPa": 1.7, "kinetic_energy_and_motion": "Ti 73%, Ta 24%"}, {"frequency_cm-1": 259, "symmetry": "Bg", "allowed_in": "Raman", "gruneisen_parameter": 1.59, "slope_cm-1_per_GPa": 1.8, "kinetic_energy_and_motion": "Ti 97%"}, {"frequency_cm-1": 267, "symmetry": "Au", "allowed_in": "infrared", "gruneisen_parameter": 1.86, "slope_cm-1_per_GPa": 2.1, "kinetic_energy_and_motion": "Ti 99%"}, {"frequency_cm-1": 292, "symmetry": "Ag", "allowed_in": "Raman", "gruneisen_parameter": 1.59, "slope_cm-1_per_GPa": 2.0, "kinetic_energy_and_motion": "Ti 90%"}, {"frequency_cm-1": 339, "symmetry": "Bu", "allowed_in": "infrared", "gruneisen_parameter": 1.19, "slope_cm-1_per_GPa": 1.8, "kinetic_energy_and_motion": "Ti 91%"}, {"frequency_cm-1": 355, "symmetry": "Ag", "allowed_in": "Raman", "gruneisen_parameter": 1.43, "slope_cm-1_per_GPa": 2.2, "kinetic_energy_and_motion": "Ti 97%"}, {"frequency_cm-1": 388, "symmetry": "Bu", "allowed_in": "infrared", "gruneisen_parameter": 1.58, "slope_cm-1_per_GPa": 2.6, "kinetic_energy_and_motion": "Ti 97%"}, {"frequency_cm-1": 536, "symmetry": "Bu", "allowed_in": "infrared", "gruneisen_parameter": 1.57, "slope_cm-1_per_GPa": 3.6, "kinetic_energy_and_motion": "C 86%; stretches Ti–C"}, {"frequency_cm-1": 573, "symmetry": "Ag", "allowed_in": "Raman", "gruneisen_parameter": 1.37, "slope_cm-1_per_GPa": 3.4, "kinetic_energy_and_motion": "C 96%; stretches Ti–C"}, {"frequency_cm-1": 575, "symmetry": "Bg", "allowed_in": "Raman", "gruneisen_parameter": 1.37, "slope_cm-1_per_GPa": 3.4, "kinetic_energy_and_motion": "C 99%; stretches Ti–C"}, {"frequency_cm-1": 583, "symmetry": "Bu", "allowed_in": "infrared", "gruneisen_parameter": 1.34, "slope_cm-1_per_GPa": 3.4, "kinetic_energy_and_motion": "C 89%; stretches Ti–C and Ta–C"}, {"frequency_cm-1": 603, "symmetry": "Au", "allowed_in": "infrared", "gruneisen_parameter": 1.35, "slope_cm-1_per_GPa": 3.5, "kinetic_energy_and_motion": "C 92%; stretches Ti–C"}, {"frequency_cm-1": 603, "symmetry": "Ag", "allowed_in": "Raman", "gruneisen_parameter": 1.21, "slope_cm-1_per_GPa": 3.1, "kinetic_energy_and_motion": "C 98%; stretches Ta–C and Ti–C"}, {"frequency_cm-1": 632, "symmetry": "Au", "allowed_in": "infrared", "gruneisen_parameter": 1.27, "slope_cm-1_per_GPa": 3.5, "kinetic_energy_and_motion": "C 92%; stretches Ti–C and Ta–C"}, {"frequency_cm-1": 636, "symmetry": "Bu", "allowed_in": "infrared", "gruneisen_parameter": 1.16, "slope_cm-1_per_GPa": 3.2, "kinetic_energy_and_motion": "C 99%; stretches Ti–C and Ta–C"}, {"frequency_cm-1": 645, "symmetry": "Ag", "allowed_in": "Raman", "gruneisen_parameter": 1.28, "slope_cm-1_per_GPa": 3.6, "kinetic_energy_and_motion": "C 100%; stretches Ti–C"}, {"frequency_cm-1": 649, "symmetry": "Bg", "allowed_in": "Raman", "gruneisen_parameter": 1.14, "slope_cm-1_per_GPa": 3.2, "kinetic_energy_and_motion": "C 97%; stretches Ta–C and Ti–C"}, {"frequency_cm-1": 671, "symmetry": "Bu", "allowed_in": "infrared", "gruneisen_parameter": 1.08, "slope_cm-1_per_GPa": 3.1, "kinetic_energy_and_motion": "C 98%; stretches Ti–C and Ta–C"}, {"frequency_cm-1": 720, "symmetry": "Ag", "allowed_in": "Raman", "gruneisen_parameter": 0.97, "slope_cm-1_per_GPa": 3.0, "kinetic_energy_and_motion": "C 100%; stretches Ti–C and Ta–C"}], "bulk_modulus_GPa": 232, "percent_change_of_axes_for_1_percent_of_volume": {"a": 0.37, "b": 0.34, "c": 0.37}}, "structure": {"cell": {"a": 10.206, "b": 3.108, "c": 7.524, "beta": 119.34}, "sites": [["Ti", "2a", 0, 0, 0], ["Ti", "4i", 0.2063, 0, 0.812], ["Ta", "4i", 0.3971, 0, 0.6106], ["C", "4i", 0.1995, 0, 0.2992], ["C", "4i", 0.3984, 0, 0.1009]], "relaxed_in": "r²SCAN", "starting_structure": "a calculated one from the Alexandria database"}, "ground_state": {"method": "r²SCAN", "program": "dft", "energy_above_hull_meV_per_atom": 35, "magnetic_order": "none"}, "notes_on_the_results": {"notes": ["If it's really a metal, free electrons largely hide the infrared lines.", "A separate calculation of its harmonic spectrum, by frozen waves, found no imaginary mode at its own wavevectors."]}, "run_times": {"this_property": ["r²SCAN relaxation in a fixed cell, 7 runs (9 atoms, 882 k-points): from 9 s (2 steps) to 34 s (3 steps) on 16 vCPUs (Intel Xeon), summing to 2.8 min.", "r²SCAN DFPT Γ-point phonons with their ground state, 3 runs (9 atoms, 882 k-points): 23 to 24 min each on 16 vCPUs (Intel Xeon), summing to 71 min.", "Together these used 20 vCPU-hours."]}}